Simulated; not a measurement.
{"formula": "VMoF6", "space_group": "R-3", "property": "infrared spectrum", "method": {"name": "r²SCAN+U (U = 1 eV on V and 2.7 eV on Mo), from the harmonic vibrations at Γ and the Born charges, with those charges from Berry phases, and with the electronic permittivity in HSE06", "program": "dft", "known_error": "In our tests of r²SCAN on 200 measured infrared and Raman lines of 41 crystals, half of the frequencies were within 1.6% and nine in ten within 7%, soft ones worst, but no intensity was compared with a measurement; none of those tests was on a magnet."}, "notes": ["In our tests HSE06's electronic permittivity was 5% below the measured one in MnO, and 7 to 25% below PBEsol+U's in four oxides.", "By symmetry, the optical modes are 3Ag + 3Eg, seen in Raman spectra alone; and 4Au + 4Eu, seen in infrared spectra alone.", "Only a few kinds of bond are examined in naming a mode's motion, so it may also stretch others.", "The lines are at their harmonic, transverse frequencies. Stability away from Γ wasn't calculated. Intensities are areas, averaged over directions and for a mole of the formula as it's written. A relative one has the largest as 100, and is null where symmetry forbids the line. Brackets give the direction of the field that is absorbed. Only the main shares of the kinetic energy are given.", "The remaining notes are on the crystal's structure and ground state.", "The gap in r²SCAN+U may be too narrow, but a U on Mo or W can also open a gap in a crystal that is really a metal.", "r²SCAN+U can choose the wrong magnetic order, or give one to a crystal that really has none."], "values": {"infrared_active_lines": 8, "strongest_line_cm-1": 494, "its_intensity_km_per_mol": 1819, "total_intensity_km_per_mol": 3216, "highest_polar_longitudinal_frequency_cm-1": 658, "lines": [{"frequency_cm-1": 132, "symmetry": "Eg", "relative_intensity": null, "raman_active": true, "kinetic_energy": "F 100%"}, {"frequency_cm-1": 176, "symmetry": "Eu (⊥ c)", "relative_intensity": 3, "raman_active": false, "kinetic_energy": "F 95%"}, {"frequency_cm-1": 217, "symmetry": "Au (∥ c)", "relative_intensity": 3, "raman_active": false, "kinetic_energy": "F 69%, Mo 30%"}, {"frequency_cm-1": 238, "symmetry": "Ag", "relative_intensity": null, "raman_active": true, "kinetic_energy": "F 100%"}, {"frequency_cm-1": 242, "symmetry": "Eu (⊥ c)", "relative_intensity": 3, "raman_active": false, "kinetic_energy": "F 42%, Mo 31%, V 26%"}, {"frequency_cm-1": 246, "symmetry": "Au (∥ c)", "relative_intensity": 4, "raman_active": false, "kinetic_energy": "F 73%, V 27%"}, {"frequency_cm-1": 254, "symmetry": "Ag", "relative_intensity": null, "raman_active": true, "kinetic_energy": "F 100%"}, {"frequency_cm-1": 289, "symmetry": "Eg", "relative_intensity": null, "raman_active": true, "kinetic_energy": "F 100%"}, {"frequency_cm-1": 396, "symmetry": "Au (∥ c)", "relative_intensity": 0, "raman_active": false, "kinetic_energy": "F 38%, V 33%, Mo 28%"}, {"frequency_cm-1": 400, "symmetry": "Eu (⊥ c)", "relative_intensity": 7, "raman_active": false, "kinetic_energy": "F 44%, V 33%, Mo 23%"}, {"frequency_cm-1": 462, "symmetry": "Eg", "relative_intensity": null, "raman_active": true, "kinetic_energy": "F 100%", "motion": "stretches Mo–F and V–F"}, {"frequency_cm-1": 491, "symmetry": "Au (∥ c)", "relative_intensity": 58, "raman_active": false, "kinetic_energy": "F 76%, V 20%", "motion": "stretches V–F and Mo–F"}, {"frequency_cm-1": 494, "symmetry": "Eu (⊥ c)", "relative_intensity": 100, "raman_active": false, "kinetic_energy": "F 75%, V 21%", "motion": "stretches V–F and Mo–F"}, {"frequency_cm-1": 603, "symmetry": "Ag", "relative_intensity": null, "raman_active": true, "kinetic_energy": "F 100%", "motion": "stretches Mo–F and V–F"}]}, "structure": {"cell": {"a": 5.121, "c": 13.947}, "sites": [["V", "3a", 0, 0, 0], ["Mo", "3b", 0, 0, 0.5], ["F", "18f", 0.0134, 0.3718, 0.748]], "relaxed_in": "r²SCAN+U (U = 1 eV on V and 2.7 eV on Mo)", "starting_structure": "a guess, made by putting other elements into another crystal's structure, and relaxing or resizing it with learned potentials"}, "ground_state": {"method": "r²SCAN+U", "program": "dft", "energy_above_hull_meV_per_atom": 0, "magnetic_order": "ferromagnetic"}, "notes_on_the_results": {"notes": ["The Born charges, as means over directions and each element's atoms, are 3.72 for V, 3.48 for Mo and −1.20 for F. A line's dipole needn't follow from the mean Born charges, since their principal values run from −2.44 to −0.55 for F."]}, "run_times": {"this_property": ["r²SCAN+U finite-difference Γ-point phonons with their ground state (8 atoms, 162 k-points, spin-polarised): 1.9 min on 16 vCPUs (Intel Xeon).", "r²SCAN+U single point with Berry-phase polarisation (8 atoms, 6×6×6 k-mesh, spin-polarised): 18 s on 4 vCPUs (Intel Xeon).", "r²SCAN+U single point with Berry-phase polarisation, 8 runs (8 atoms, 6×6×6 k-mesh, spin-polarised): 14 to 43 s each on 16 vCPUs, summing to 3.4 min.", "HSE06 single point (8 atoms, 50 k-points, spin-polarised): 57 s on 16 vCPUs (Intel Xeon).", "HSE06 DFPT permittivity and Born charges with their ground state (8 atoms, 50 k-points, further k-points of its own for the field's response, spin-polarised): 1.9 min on 16 vCPUs (Intel Xeon).", "Together these used 2.2 vCPU-hours."]}}